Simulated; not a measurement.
{"formula": "Hf6FeCo", "space_group": "Amm2", "property": "magnetic ground state among collinear orders", "method": {"name": "r²SCAN", "program": "dft", "known_error": "On metals of V to Ni other than oxides and halides in our tests, it told rightly whether a magnet has a net moment or is an antiferromagnet in 82 of 96, made strong magnets' net moments 14% too large on average, and gave moments to 13 of 22 that have no magnetic order. Its competing phases and elements may have used any of our builds. Put on one zero, their energies agreed within 0.13 meV per atom in nine of ten, but about one magnetic run in fifty ended in another state."}, "notes": ["The moments are spins alone, and a site's is that within a sphere whose radius is about 0.4 of its atom's shortest bond.", "A label such as Hf2 counts that element's sites, in the structure's order.", "The values with spin–orbit coupling rest on a further run, with no atom moved and the spins started along c. All the others leave it out.", "r²SCAN puts the magnetic metals Cr, Fe and Co too low in energy beside many of their compounds, so one that has been made can seem unstable, most of all where that element is among its competing phases.", "Plain r²SCAN's moments in the antiferromagnetic metals that we tested were about right where the measured ones are large, but 1 to 2 μB too high where those are about 2 μB or less. Plain r²SCAN also gives moments, small or large, to many metals that have no magnetic order."], "caution": "Some of these results are doubtful; see the notes after them.", "structure": {"cell": {"a": 8.729, "b": 3.243, "c": 10.874}, "sites": [["Hf", "2a", 0, 0, 0], ["Hf", "2b", 0.5, 0, 0.1391], ["Hf", "4c", 0.1917, 0, 0.7045], ["Hf", "4c", 0.3071, 0, 0.4311], ["Fe", "2a", 0, 0, 0.3079], ["Co", "2b", 0.5, 0, 0.8307]], "relaxed_in": "r²SCAN", "starting_structure": "a calculated one from the Open Quantum Materials Database"}, "values": {"magnetic_order": "antiferromagnetic", "kind_of_order_is_decided_in_this_method": false, "net_moment_μB_per_formula_unit": 0.0, "site_moments_μB": {"Hf2": [0.03, -0.03], "Hf3": [0.11, -0.11], "Fe": [1.59, -1.59], "Co": [0.82, -0.82]}, "with_spin_orbit": {"sizes_of_spin_moments_μB": {"Fe": 1.58, "Co": 0.82}}, "without_it_on_the_same_k_points": {"sizes_of_spin_moments_μB": {"Fe": 1.59, "Co": 0.83}}, "list_of_orders": [{"order": "the ground state's order (spins opposed in none of the Fe–Fe pairs at 3.24 Å, all at 5.69 Å and all of the Co–Co pairs at 5.69 Å)", "energy_meV_per_magnetic_atom": -3.3}, {"order": "parallel spins", "energy_meV_per_magnetic_atom": 0}, {"order": "spins opposed in none of the Fe–Fe pairs at 3.24 Å and all at 5.69 Å (no moment on Co)", "energy_meV_per_magnetic_atom": 18.4}, {"order": "spins opposed in all of the Fe–Fe pairs at 3.24 Å and half at 5.69 Å (no moment on Co)", "energy_meV_per_magnetic_atom": 56}]}, "ground_state": {"method": "r²SCAN", "program": "dft", "energy_above_hull_meV_per_atom": 65}, "notes_on_the_results": {"notes": ["By their coarse meshes of k-points, the list's energies can be several meV off.", "The magnetic order is undecided, since the lowest states are too close to rank with confidence. One of them has a net moment of 2.3 μB per formula unit, and the values are for another. Spins are parallel out to 4.66 Å, and opposed in all of the Co–Co pairs at 5.67 Å and in all of the Fe–Fe pairs at 5.67 Å. The spins form alternating (001) layers, 5.4 Å apart.", "This is the lowest state found from 18 collinear starts. The list's distances and energies, per Fe or Co atom, are from rougher runs with fewer k-points, on the structure relaxed from parallel spins. With the two compared states relaxed and with the full k-points, this state lies 3.7 meV per Fe or Co atom below parallel spins. The list leaves out further states, from +28 up."]}}